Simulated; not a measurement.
{"fragment": "HCOOH", "formula": "CH2O2", "covered_by": "CH2CHCHCH2*, 2 in the cell, or 2.0 a nm²", "face": "Ru(0001)", "about": "Part of a network of reactions for the thermal atomic layer deposition of Ru on itself. The slab was cut from the crystal at rev-vdW-DF2's lattice (a = 2.711, c = 4.276 Å), and is 6.4 Å thick, with its lowest 50% of atoms held. In rev-vdW-DF2's tests of this slab with Cl, CO and an adatom, a finer k-mesh than the energies' moved an energy of adsorption by up to 0.01 eV (0.5%), a wider cell (where the site was the same) by 0.01 eV (0.6%), and more held layers by 0.07 eV (3.3%), where the percentages are of those energies' mean size.", "method": "Plane-wave PAW DFT in our DFT code. rev-vdW-DF2 made the structures and vibrations, from starts that learned potentials proposed, and r²SCAN+rVV10, optB88-vdW and RPBE are single points on those structures. optB88-vdW is close kin to rev-vdW-DF2, so their agreement shows little. RPBE has no dispersion, so it binds large fragments too weakly, to the slab and to each other. A star marks what is adsorbed. Energies are electronic, with no zero-point energy unless they say so. PET-MAD ran with D3 dispersion. The slab is Ru64, with its lowest 32 atoms held, in a cell of 1.02 nm² by 25 Å, with a dipole correction. Its k-mesh is 2×2 shifted for structures and 3×3 shifted for energies, which are extrapolated from a Gaussian smearing of 0.2 eV. Each energy had a search for lower electronic states. rev-vdW-DF2's also tested for a magnet, and the other methods have spin only where it found one. In a bond or a structure the slab's atoms are marked (s) and the layer's (l), and z is from the slab's highest atom under the layer alone. Atoms count as bonded within 1.22 times the sum of their covalent radii plus 0.1 Å, and hollows of different stacking aren't told apart. Wavenumbers are with the slab held still, so by the reduced mass the stretch of a bond to one of its atoms is too low, by up to about half where that atom is much the lighter. The layer is held still too, so the stretch of a heavy atom's bond to one of its light atoms can be several times too low. The layer's copies are spectators, and whatever the equation names is added to them. Every structure has that same count, which stay whole on the slab but are arranged anew, and its energy is taken against the layer alone, as its own search arranged it, which needn't be the lowest way. What is added can squeeze the spectators into the rest of a small cell, which can cost more than on a wide face at this coverage. Only a metal atom that is added, bare or in a complex, may bond to spectators, and not if one of its ligands is their like. Any other bond to one counts as another species, and so as another step. Whether such a layer would form, or last at a process's temperature, isn't tested here.", "the_layer_alone_in_rev-vdW-DF2": {"copies_by_their_bonds": {"C to 1 Ru (×2); C to 2 Ru; C to 3 Ru": 2}}, "known_errors": ["Against 9 binding energies of H, O and small molecules on Ru, Rh and Ir, derived from measurements, the mean absolute error was 0.33 eV (29% of the mean size) in rev-vdW-DF2, 0.49 (43%) in r²SCAN+rVV10, 0.33 (29%) in optB88-vdW and 0.29 (25%) in RPBE. In rev-vdW-DF2, all of them were too strong. RPBE's error is mostly that of NH₃ and two alkanes, which it binds too weakly or not at all. In rev-vdW-DF2, 7 differences between them of over 0.2 eV (0.61 on average) were 25% off, and 100% had the right sign. So rev-vdW-DF2 missed our pass mark (0.2 eV and 25%, with differences under 50% off and 85% right in sign). Trends between faces are barely tested. No measured case had a halogen, a precursor or a large ligand, or was on Mo or a compound.", "That check is of clean faces. Among spectators only two values were checked, water's binding among O on Ru and CO's barrier to burning among O on Rh (with 0.44 of a layer, against the measured 0.5), and the mean absolute error was 0.18 eV (20% of the mean size) in rev-vdW-DF2, 0.33 (37%) in r²SCAN+rVV10, 0.18 (21%) in optB88-vdW and 0.27 (30%) in RPBE. These are too few for a pass.", "A lower arrangement may exist. A fragment that is no step's reactant has seldom had such a start.", "Of 161 random states and tops on covered faces, a search twice as long from another seed found one lower by over 0.1 eV for 29 (18%), by 1.12 eV at most, and only a higher one for 25. It found one for 1 of the 2 that had none.", "In 14 random cases with no spin in the narrower cells, VASP's r²SCAN+rVV10 gave the saddles' heights over their two ends within 0.008 eV of this program's on average (1.0% of their mean size), and 0.04 eV at worst."], "search": "The learned potential PET-MAD relaxed 72 starts, and then 32 changes to the lowest. Some were set aside, as it broke up (6 starts). Another learned potential relaxed the lowest again. DFT relaxed 5 of the proposed structures.", "reaction": "HCOOH(g) → HCOOH*", "its_energy_eV": {"covered": {"rev-vdW-DF2": -0.84, "r²SCAN+rVV10": -0.98, "optB88-vdW": -0.95, "RPBE": -0.05, "range": "0.93 eV, 132% of their mean size (0.14 eV without RPBE)", "signs": "agree"}, "clean": {"rev-vdW-DF2": -0.84, "r²SCAN+rVV10": -1.02, "optB88-vdW": -0.86, "RPBE": -0.19}}, "rise_from_the_clean_face_eV": {"rev-vdW-DF2": 0.01, "r²SCAN+rVV10": 0.04, "optB88-vdW": -0.09, "RPBE": 0.13, "range": "0.22 eV, of values near zero (0.13 eV without RPBE)", "signs": "differ"}, "in_rev-vdW-DF2": {"bonded": "O to 1 Ru", "bonded_on_the_clean_face": "O to 1 Ru", "bonds_to_the_slab_Å": {"O1–Ru(s)": [2.21]}, "own_bonds_Å": {"O1–C2": 1.24, "C2–H3": 1.1, "C2–O4": 1.31, "O4–H5": 1.05}, "bader_charge_e": -0.14, "bader_charges_e": {"O1": -1.15, "C2": 1.56, "H3": 0.08, "O4": -1.11, "H5": 0.47}, "work_function_eV": {"the_layer_alone": 3.98, "with_it": 3.67}, "wavenumbers_cm-1": "71 98 127 162 234 284 666 743 947 1156 1276 1351 1574 2253 2964", "to_the_nearest_spectators_Å": ["O1–H(l) 2.34", "O1–H(l) 2.65"], "structure_Å": "O1 0.00 0.00 2.21; C2 -0.01 -0.87 3.09; H3 0.02 -0.58 4.16; O4 -0.05 -2.16 2.92; H5 -0.08 -2.37 1.89; Ru(s) -0.04 -0.15 0.01; H(l) -0.75 2.18 2.62; H(l) 1.65 2.05 1.94"}, "run_times": ["a search for a fragment's layers with the learned potential PET-MAD (124 atoms): 1,649 s on 16 vCPUs (AMD EPYC).", "anneals by molecular dynamics, and relaxations with a learned potential, and not DFT (84 atoms): 85 s on one shared H100.", "relaxations with a learned potential, and not DFT, 2 runs (84 to 89 atoms): 1 s each on one shared H100.", "rev-vdW-DF2 relaxation of a slab in our DFT code, 9 runs (84 to 89 atoms): 66 to 278 s each on 16 vCPUs (AMD EPYC, Intel Xeon).", "rev-vdW-DF2 single point on a slab in our DFT code, with a search for lower electronic states, 3 runs (84 to 89 atoms): 29 to 343 s each on 16 vCPUs (AMD EPYC).", "a search for a fragment's poses with the learned potential PET-MAD (69 atoms): 489 s on 16 vCPUs (AMD EPYC).", "a search for a fragment's poses among spectators with the learned potential PET-MAD (89 atoms): 289 s on 16 vCPUs (AMD EPYC).", "r²SCAN+rVV10 single point on a slab in our DFT code, with a search for lower electronic states, 2 runs (84 to 89 atoms): 136 to 157 s each on 16 vCPUs (AMD EPYC).", "optB88-vdW single point on a slab in our DFT code, with a search for lower electronic states, 2 runs (84 to 89 atoms): 49 to 123 s each on 16 vCPUs (AMD EPYC, Intel Xeon).", "RPBE single point on a slab in our DFT code, with a search for lower electronic states, 2 runs (84 to 89 atoms): 37 to 78 s each on 16 vCPUs (AMD EPYC, Intel Xeon).", "rev-vdW-DF2 force constants of an adsorbate by finite differences in our DFT code (89 atoms): 1,017 s on 16 vCPUs (Intel Xeon)."]}